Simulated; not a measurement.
{"formula": "Mg3HgTe4", "space_group": "P-43m", "property": "point defect", "of": {"defect": "Li on Hg's site"}, "method": {"name": "r²SCAN+rVV10 supercell at one k-point, searched from several starting structures in PBEsol, corrected for its size, and set against HSE06's band edges", "program": "VASP 6.6.1, with our DFT code for the band edges and the permittivity, and pydefect 0.10.1 for the correction", "known_error": "Twenty-four acceptors' levels were 0.26 eV from measured ones on average, and mostly too deep, and localised holes were up to 0.8 eV too deep; formation energies were 0.5 eV off for Schottky and Frenkel pairs, nearly all in halides, and a like calculation of neutral oxygen vacancies was 0.8 eV off."}, "notes": ["Charges from +1 to −1 were calculated, in a supercell of 48 atoms whose images lie 11.2 Å apart. There, at one mean-value k-point, away from Γ, VASP relaxed ten defect structures with PBEsol, and then, with r²SCAN+rVV10, the best at each charge that the defect held. A relaxation stops, often at its first step in the second functional, once it is predicted to gain under 4 meV more in the first or 8 meV in the second, and that gain is counted. One that runs out of steps may have up to 50 meV left. The size correction (after Kumagai and Oba) uses a static permittivity of 10.0.", "Only the nearest neighbours are listed, so longer bonds may be left out.", "The remaining notes are on the crystal's structure and ground state.", "The gap in r²SCAN+rVV10 is typically 20 to 30% too narrow, by our tests.", "With spin–orbit coupling a gap in r²SCAN+rVV10 is usually too narrow, so it needn't be nearer the real one than the gap without."], "caution": "Some of these results are doubtful; see the notes after them.", "structure": {"cell": {"a": 6.459}, "sites": [["Mg", "3c", 0, 0.5, 0.5], ["Hg", "1a", 0, 0, 0], ["Te", "4e", 0.2538, 0.2538, 0.2538]], "relaxed_in": "r²SCAN+rVV10", "starting_structure": "a calculated one, made by putting other elements into a structure from the Materials Project or the Crystallography Open Database and relaxing it with the learned potential PET-OMat"}, "values": {"host_band_gap_eV": 1.99, "stable_charges": [0, -1], "further_charges_may_be_stable": true, "transition_levels": [{"charges": "0/-1", "above_valence_band_eV": 0.35, "below_conduction_band_eV": 1.64, "kind": "hole localised at the defect"}], "formation_energy_with_fermi_level_at_valence_band_top_eV": {"+1": 1.35, "0": 1.05, "-1": 1.4}, "formation_energy_with_fermi_level_in_mid_gap_eV": 0.41, "growth_for_these_energies": {"favours_the_defect": "most", "chemical_potentials_from_elements_at_0_K_eV": {"Li": -1.72, "Hg": -0.23}, "in_equilibrium_with": ["the phases into which the crystal would decompose, in its place", "solid HgTe from the Materials Project", "solid MgTe from the Materials Project", "solid Li₂Te from the Materials Project", "solid MgTe₂ from the Materials Project"]}, "unpaired_electrons": {"0": 1, "-1": 0}, "capture_of_a_carrier": {"charge_before": 0, "captures": "electron", "zero_phonon_line_eV": 1.64, "relaxation_energy_eV": 0.51, "mean_phonon_energy_meV": 22, "huang_rhys_factor": 22.9, "classical_barrier_to_nonradiative_capture_eV": 0.63, "emission_peak_if_radiative_eV": 1.13, "emission_width_at_300_K_eV": 0.39}}, "ground_state": {"method": "r²SCAN+rVV10", "program": "our DFT code", "energy_above_hull_meV_per_atom": 10, "magnetic_order": "none"}, "notes_on_the_results": {"notes": ["Aligned by the mean electrostatic potential, HSE06's valence-band top lies 0.25 eV below r²SCAN+rVV10's, and its conduction-band bottom 0.18 eV above r²SCAN+rVV10's, whose gap is 1.55 eV with the supercell's settings. These values leave out spin–orbit coupling, which narrows the ground state's gap by 0.24 eV. Unless it is said below, a deep level stays put while those edges move, so its depth changes by that edge's shift.", "At the level (0/−1) the hole is localised on a single Te (one with 1 Li and 3 Mg neighbours). Its energy is taken from the orbital that it empties, in the distorted cell with that orbital filled, since r²SCAN would spread it out, and moves with the valence-band top from r²SCAN to HSE06. It isn't known whether the defect can turn positive, since no starting structure put a second hole into the first one's distortion.", "At a charge of −1, it has 4 Te at 2.75 Å, where Hg had 4 Te at 2.84 Å. At a charge of 0 the defect has the localised hole. 64% of its orbital is on one Te, with 6% on another Te nearby. The first Te's 3 bonds to Mg, of 2.75 Å, lengthen by 0.08 Å, and its bond to Li, of 2.75 Å, lengthens by 0.60 Å. The Te moves 0.42 Å relative to those neighbours.", "At a charge of +1 it or the atoms near it can rearrange, but the best such structure that was found misses being stable by 0.30 eV where it comes nearest: it has 4 Te at 2.63 to 2.83 Å, where Hg had 4 Te at 2.84 Å, and lies 0.5 Å off the site, and 2 Te atoms have moved 0.9 Å off their sites, and two Te have formed a bond of 2.84 Å.", "These energies put the crystal 10 meV per atom above its competing phases of other formulas, which is within the functional's error, so it is taken as level with them, which narrows the chemical potentials' range or fixes them.", "At a charge of 0 the defect can capture an electron from the conduction-band bottom, which frees 1.64 eV. The atoms then move, by 5.3 amu^½ Å in mass-weighted distance, and give 0.51 eV to phonons, so the emission peaks at 1.13 eV. Of that relaxation, 0.10 eV is the correction for the cell's size, mostly for the ions' polarisation beyond it. The motion and its forces are only those within the cell. By the forces that set off that motion, the phonons' mean energy is 22 meV, and so the Huang–Rhys factor is 23. That makes the band 0.25 eV wide at half its height in the cold, and 0.39 eV at 300 K. The two states' parabolas cross 0.63 eV up, which is the classical barrier to capture without light. Any error in HSE06's gap passes into these energies. Stiff modes rule the phonons' mean energy, so the Huang–Rhys factor is a lower bound. In our tests in GaN, this method's emission peaks were 0.15 to 0.9 eV too low.", "With the Fermi level less than 0.59 eV below the conduction-band bottom its energy is below zero, so it would form until it had pushed the Fermi level back."]}, "run_times": {"this_property": ["Our DFT code, r²SCAN single point, 2 runs (8 atoms): 6 s (128 k-points) and 9 s (32 k-points) on 4 vCPUs (AMD EPYC).", "Our DFT code, r²SCAN single point with band energies, 3 runs (8 atoms): from 5 s (32 k-points, bands at 4 k-points) to 6 s (5×5×5 k-mesh, bands at 4 k-points) on 4 vCPUs, summing to 17 s.", "Our DFT code, HSE06 single point (8 atoms, 32 k-points): 12 s on 16 vCPUs (AMD EPYC).", "Our DFT code, r²SCAN DFPT Γ-point phonons, permittivity and Born charges with their ground state (8 atoms, 54 k-points, further k-points of its own for the field's response): 3.1 min on 4 vCPUs (Intel Xeon Platinum 8488C).", "pydefect, finite-size charge corrections, 15 runs: 2 to 4 s each on 4 vCPUs (AMD EPYC), summing to 42 s.", "Its runs, timed or not, include those on the perfect crystal, and any on an element, but not those behind its hull of competing phases."]}}